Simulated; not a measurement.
{"formula": "U3Np2PuN6", "space_group": "C2/m", "property": "orbital make-up of the electronic states", "method": {"name": "r²SCAN, with Löwdin's projections of the states", "program": "our DFT code", "known_error": "In our tests on 61 crystals, our DFT code and VASP agreed within 0.05 eV on a centre and 1 point on a share nine times in ten, but another choice of orbitals often changes a share by 10 to 60% of itself, and typically moves a centre by 0.1 eV, or by 0.3 for an early metal's d and 0.7 for a metal's p."}, "notes": ["Our DFT code projects the states on free atoms' orbitals, made orthogonal by Löwdin's method, and our own script averages over energy, so counts and shares are approximate.", "A shell's centre is the mean energy of the middle 80% of its filled states, over all its element's atoms, and its marks are the means around their 10% and 90% points. Its count includes its share of the bonds, so a formally empty shell has one too.", "What a shell has below the lowest energy that is counted, as in the 2s bands of N, O and F, is left out, so its count can be short.", "Energies are from the Fermi level, and states are counted down to −12 eV. A shell may have gaps between its marks, so its centre is a mean and needn't be a level. Weight in a distant band can pull a mark far out, and the centre too.", "Densities of states are of both spins, and are converged to about 5%, except beside narrow peaks and in dips. Those at the Fermi level are averaged over about 0.1 eV, so beside a steep edge they take in its tail.", "The rest of the states lies in shells that aren't named, such as most elements' outer s, or in no orbital, as between the atoms. Most metals' empty p shells aren't projected on, so their neighbours' counts and shares take in part of that weight.", "The d shells of U, Np and Pu are wide enough to take in part of the neighbours' states, so their weight in the filled states and at the Fermi level can be too high.", "The remaining notes are on the crystal's structure and ground state.", "A partly filled 5f shell has several states in r²SCAN, and a calculation can end in one that is up to 0.1 eV per atom above the lowest, with another gap and another ranking of the magnetic orders. In our tests, r²SCAN's volumes for metals with moments on uranium, plutonium or americium ran from 6% too small to 15% too large. In our tests against measurement, r²SCAN bound U₂N₃ too strongly, by 0.12 to 0.15 eV per atom, though it had UN's formation energy right.", "r²SCAN can give a metal moments that are too large, or that the real one lacks, and can choose the wrong order."], "caution": "The crystal's structure or ground state is in some doubt; see the notes after the results.", "structure": {"cell": {"a": 6.029, "b": 10.524, "c": 5.994, "beta": 110.02}, "sites": [["U", "2a", 0, 0, 0], ["U", "4g", 0, 0.3338, 0], ["Np", "4h", 0, 0.1664, 0.5], ["Pu", "2d", 0, 0.5, 0.5], ["N", "4i", 0.2554, 0, 0.767], ["N", "8j", 0.2448, 0.1697, 0.2338]], "relaxed_in": "r²SCAN", "starting_structure": "a calculated one from the Alexandria database"}, "values": {"filled_shells": {"U 6d": {"electrons_per_atom": 2.0, "centre_eV": -3.26, "lower_mark_eV": -5.3, "upper_mark_eV": -0.6}, "U 5f": {"electrons_per_atom": 2.7, "centre_eV": -1.26, "lower_mark_eV": -3.9, "upper_mark_eV": -0.2}, "Np 6d": {"electrons_per_atom": 1.8, "centre_eV": -2.78, "lower_mark_eV": -5.1, "upper_mark_eV": -0.5}, "Np 5f": {"electrons_per_atom": 3.9, "centre_eV": -0.95, "lower_mark_eV": -2.7, "upper_mark_eV": -0.3}, "Pu 6d": {"electrons_per_atom": 1.7, "centre_eV": -2.65, "lower_mark_eV": -5.1, "upper_mark_eV": -0.4}, "Pu 5f": {"electrons_per_atom": 5.2, "centre_eV": -1.08, "lower_mark_eV": -2.4, "upper_mark_eV": -0.3}, "N 2p": {"electrons_per_atom": 3.7, "centre_eV": -3.78, "lower_mark_eV": -5.1, "upper_mark_eV": -2.4}}, "states_at_the_fermi_level_per_eV_per_atom": 0.56, "mean_states_per_eV_per_atom_in_ranges_from_the_fermi_level": {"−1.5 to 0 eV": 1.16, "−0.3 to 0 eV": 0.94, "0 to 0.3 eV": 0.6, "0 to 1.5 eV": 1.71}, "shares_at_the_fermi_level_percent": {"U 5f": 44, "Np 5f": 21, "Pu 5f": 15, "U 6d": 7, "Np 6d": 6, "Pu 6d": 3, "N 2p": 2, "the rest": 2}, "states_at_the_fermi_level_per_eV_per_atom_of_its_element": {"U 6d": 0.17, "U 5f": 0.98, "Np 6d": 0.2, "Np 5f": 0.69, "Pu 6d": 0.22, "Pu 5f": 0.99, "N 2p": 0.023}}, "ground_state": {"method": "r²SCAN", "program": "our DFT code", "energy_above_hull_meV_per_atom": 6, "magnetic_order": "antiferromagnetic", "kind_of_order_is_decided_in_this_method": false}, "notes_on_the_results": {"notes": ["In reality the 5f states of U, Np and Pu are much changed by spin–orbit coupling and by correlation, which are left out, so their figures are only a rough guide.", "Within 1.5 eV of the Fermi level the density of states, per eV and atom and averaged over about 0.1 eV, is highest (2.59) at +1.20 eV. Within 1.5 eV of the Fermi level it is lowest (0.49) at +0.10 eV.", "The remaining notes are on the crystal's structure and ground state.", "The ground state's moments on uranium, neptunium and plutonium are the spins alone, without the orbital moments that spin–orbit coupling brings. The real moments on uranium, neptunium and plutonium, and their order, may be quite different, and in many such metals they vanish.", "The magnetic order is undecided, since the lowest states are too close to rank with confidence.", "In its magnetic order, a distortion strains the crystal by up to 0.8% and shifts atoms by up to 0.01 Å, which is averaged out in the structure that is given.", "DFT can miss strong correlation in the 5f bands of uranium, neptunium and plutonium, so the real states at the Fermi level may be quite different.", "Spin–orbit coupling takes the ground state's density of states at the Fermi level from 0.56 to 0.91 per eV per atom. So large a change may come from a sharp peak, and is then unreliable."]}, "run_times": {"this_property": ["Our DFT code, r²SCAN single point with density of states (24 atoms, 144 k-points, 960-point k-mesh for the density of states, spin-polarised): 6.7 min on 16 vCPUs (AMD EPYC)."]}}